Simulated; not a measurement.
{"formula": "CoNbO4", "space_group": "C2/m", "property": "point defect", "of": {"defect": "Cl on O's site", "site": ["O", "4i", 0.1438, 0, 0.0272]}, "method": {"name": "HSE06 supercell at one k-point, with the atoms held where r²SCAN left them after a search in PBEsol, and corrected for its size", "program": "VASP 6.6.1, with our DFT code for the band gap and the permittivities, and pydefect 0.10.1 for the correction"}, "notes": ["Only the nearest neighbours are listed, so longer bonds may be left out. The host's Co may turn high-spin beside a defect, which wasn't sought, so lower states may have been missed.", "HSE06 may make the gap of a non-magnetic compound of Co far too wide, as it does pyrite's by over 1 eV, so levels may lie nearer one edge or both than is given.", "The remaining notes are on the crystal's structure and ground state.", "The gap in r²SCAN is typically 20 to 30% too narrow, by our tests."], "caution": "Some of these results are doubtful; see the notes after them.", "values": {"host_band_gap_eV": 3.37, "stable_charges": null, "transition_levels": [{"charges": "+1/0", "above_valence_band_eV": null, "below_conduction_band_eV": null}]}, "structure": {"cell": {"a": 12.076, "b": 3.794, "c": 6.447, "beta": 107.84}, "sites": [["Co", "4i", 0.2047, 0, 0.3278], ["Nb", "4i", 0.1048, 0, 0.7371], ["O", "4i", 0.0571, 0, 0.3623], ["O", "4i", 0.1438, 0, 0.0272], ["O", "4i", 0.2635, 0, 0.6384], ["O", "4i", 0.3582, 0, 0.3021]], "relaxed_in": "r²SCAN", "starting_structure": "a measured one from the Crystallography Open Database"}, "ground_state": {"method": "r²SCAN", "program": "our DFT code", "energy_above_hull_meV_per_atom": 38, "magnetic_order": "none"}, "notes_on_the_results": {"notes": ["Charges from +1 to −1 were calculated, in a supercell of 96 atoms whose images lie 10.0 Å apart. There, at one mean-value k-point, away from Γ, VASP relaxed twelve defect structures with PBEsol, and then, with r²SCAN, the best at each charge that the defect held. A relaxation stops, often at its first step in the second functional, once it is predicted to gain under 4 meV more in the first or 8 meV in the second, and that gain is counted. One that runs out of steps may have up to 50 meV left. The size correction (after Kumagai and Oba) uses a static permittivity of 8.9 to 18.2 by axis. Of three sites it is on the one that is lowest at a charge of +1, by 0.10 and 1.43 eV in PBEsol. Its other charges were started only there, and on another site its levels may differ. Of the four sites that O has, only three were calculated.", "VASP then ran HSE06 on two of the defect's structures and on the perfect cell, with the atoms held. Those are the states that were stable in r²SCAN or might become so, and the hybrid hasn't tested any other charge. The valence-band top is the perfect cell's highest level, moved by r²SCAN's step from its k-point to the true top, and the gap of 3.4 eV is HSE06's by our DFT code.", "The study in r²SCAN has these doubts. At a charge of 0 no state was found that holds the electron tightly, but it may well trap itself on Co, so that charge's energy and levels aren't settled. The hybrid ran only on its structures, so a level beside a charge of 0 isn't settled here either.", "A carrier is widely spread in the hybrid. In so small a cell its exchange with itself and the size correction then make its level too deep, so that isn't settled.", "As the Fermi level rises through the gap, the defect's charge seems to go from +1 to 0. (+1/0) isn't settled, and came out 2.93 eV above the valence-band top and 0.44 eV below the conduction-band bottom. No negative state was found to be stable in the gap.", "Counting from the valence-band top, the study from r²SCAN's energies, in the same gap, has (+1/0) at 3.25 eV. Not all of that study's levels are settled.", "At a charge of +1, it has 1 Co at 2.11 Å, 1 Nb at 2.32 Å and 1 O at 2.53 Å, where O had 1 Nb at 1.78 Å, 1 Co at 1.85 Å and 1 O at 2.67 Å, and lies 0.5 Å off the site. At a charge of 0, with one unpaired electron and 75% of the atoms' spin on four Co, it has 1 Co at 2.11 Å, 1 Nb at 2.32 Å and 1 O at 2.54 Å, where O had 1 Nb at 1.78 Å, 1 Co at 1.85 Å and 1 O at 2.67 Å, and lies 0.5 Å off the site.", "At a charge of 0 a carrier has a wide orbital, which in so small a cell gains up to 0.12 eV too much by exchange with itself, so it may be bound that much less.", "This method has missed carriers that trap themselves on low-spin Co in its oxides, so it may miss one on Co here, and a level near a band edge may in truth be deeper. At a charge of −1 the extra electrons spread widely from each of the search's usual starting structures that settled in PBEsol, whose conduction band lies too low. So four distorted starting structures were relaxed again at a k-point where that band lies 0.33 eV higher. None gave a settled structure with those electrons localised in the gap. A DX centre isn't ruled out.", "The remaining notes are on the crystal's structure and ground state.", "Learned potentials relaxed some other structures of this formula and put them higher, and DFT didn't calculate them, so one may still be lower."], "on_the_method": {"known_error": "Twenty donors' levels were 0.13 eV from measured ones on average, but the eight deeper than 0.1 eV were 0.3 off and the worst 1.2."}}, "run_times": {"this_property": ["Our DFT code, r²SCAN single point (12 atoms, 72 k-points): 6 s on 4 vCPUs (AMD EPYC).", "Our DFT code, HSE06 single point with band energies (12 atoms, 135 k-points, bands at 4 k-points): 2.2 min on 16 vCPUs (AMD EPYC).", "Our DFT code, r²SCAN single point with band energies (12 atoms, 128 k-points, bands at 4 k-points): 12 s on 4 vCPUs (AMD EPYC).", "Our DFT code, r²SCAN DFPT Γ-point phonons, permittivity and Born charges with their ground state (12 atoms, 160 k-points, further k-points of its own for the field's response): 1.7 min on 16 vCPUs (AMD EPYC).", "pydefect, finite-size charge corrections, 13 runs: 2 to 4 s each on 4 vCPUs, summing to 32 s.", "Its runs, timed or not, include those on the perfect crystal, and the semilocal search for the defect's structures."]}}